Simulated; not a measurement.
{"formula": "ScTiCo4", "space_group": "F-43m", "property": "optical response and colour of a metal", "method": {"name": "r²SCAN", "program": "dft", "known_error": "In our tests on 21 metals, its reflectance near 633 nm missed the measured one by 4 percentage points in the median, but by 19 to 28 in copper, TiN and AuAl₂, and in an earlier test by 38 in VN."}, "notes": ["The spectrum is that of independent particles, without local fields or spin–orbit coupling. The free electrons' damping isn't calculated, but taken as 0.1 eV. The transitions between bands are smeared by 0.1 eV, and their lifetimes, which would smooth peaks and dips, are left out.", "A reflectance is a flat surface's at normal incidence, and the colour is that of its mirror reflection in daylight. They and ε are means over polarisations. The film is free-standing and has that mean ε, and the sunlight is AM1.5G. The sphere is far smaller than the wavelength, and a value for a range is a mean over photon energy. The dip is the lowest clear local minimum from 390 to 750 nm, and its place is only rough.", "These are the figures of the magnetic order that is given, and can change much with that order. The plasma energy and colour can be far off if the moments are false.", "The lowest plasmon is taken as the first energy at which ε₁ rises through zero with an ε₂ under 2, or under 5 if that zero is sharp. The strongest peak of energy loss can lie far higher. Over 8 eV ε₁ often grazes zero, so the plasmon can be many eV wide, and another zero could have counted. Its energy hasn't been tested against measurement.", "The remaining notes are on the crystal's structure and ground state.", "r²SCAN puts the magnetic metals Cr, Fe and Co too low in energy beside many of their compounds, so one that has been made can seem unstable, most of all where that element is among its competing phases.", "r²SCAN can give a metal moments that are too large, or that the real one lacks, and can choose the wrong order."], "values": {"unscreened_plasma_energy_of_free_electrons_eV": 3.71, "lowest_plasmon_eV": 9.83, "interband_onset_eV": null, "reflectance_percent": {"450 nm": 59, "550 nm": 58, "633 nm": 62, "650 nm": 62}, "permittivity_at_633_nm": {"ε1": -5.5, "ε2": 26}, "dip_in_reflectance": {"wavelength_nm": 470, "reflectance_percent": 56}, "interband_ε2": {"0.5 eV": 69, "0.75 eV": 65, "1 eV": 58, "1.25 eV": 42, "1.5 eV": 35, "2 eV": 25, "3 eV": 18, "5 eV": 8.3}, "plasmonic_quality_−ε1/ε2_at_633_nm": 0.21, "colour_CIELAB": {"L*": 81, "a*": 3, "b*": 0, "C*": 3}, "sunlight_absorbed_by_an_opaque_piece_percent": 36, "daylight_through_a_10_nm_film_percent": 18, "absorption_of_a_small_sphere_in_water_um2_per_um3": {"400 to 700 nm": 12, "700 to 1350 nm": 3.6}, "mean_interband_ε2_from_800_to_2500_nm": 54}, "structure": {"cell": {"a": 6.79}, "sites": [["Sc", "4a", 0, 0, 0], ["Ti", "4c", 0.25, 0.25, 0.25], ["Co", "16e", 0.625, 0.625, 0.625]], "relaxed_in": "r²SCAN", "starting_structure": "a calculated one from the Alexandria database"}, "ground_state": {"method": "r²SCAN", "program": "dft", "energy_above_hull_meV_per_atom": 41, "magnetic_order": "ferrimagnetic"}, "notes_on_the_results": {"notes": ["The mean ε₁ first rises through zero at 0.56 eV, but with an ε₂ of 73 that is too damped to count as a plasmon. The lowest zero that is sharp, or has little loss, is the plasmon at 9.83 eV.", "The mean ε₂ of the transitions between bands is already over 1 at 0.3 eV, the lowest energy that is looked at, so no onset is given. A clear window, in which it stays under 1 just above the plasmon, is looked for only where the plasmon lies under 5 eV.", "The absorption of a small sphere of it in water has no strong, clear peak between 0.5 and 5 eV, but rises to 64 μm² per μm³ by 5 eV. The sphere's plasmon needs ε₁ near −3.5 and a small ε₂."]}, "run_times": {"this_property": ["r²SCAN single point with independent-particle optics (6 atoms, 10×10×10 k-mesh, 106 bands, k·p interpolation between the k-points, spin-polarised): 99 s on 4 vCPUs (AMD EPYC)."]}}